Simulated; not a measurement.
{"formula": "Ca2GaSn2", "space_group": "C2/m", "property": "relaxed structure and formation energy", "method": {"name": "r²SCAN", "program": "dft", "known_error": "On alloys and other crystals with few anions or none in our tests, it missed measured formation enthalpies by 0.05 eV per atom and volumes by 1.5% on average. Its competing phases and elements may have used any of our builds. Put on one zero, their energies agreed within 0.13 meV per atom in nine of ten, but about one magnetic run in fifty ended in another state."}, "notes": ["A learned potential took the relaxation's first steps, and DFT finished it. No distortion of lower symmetry was looked for, except any that an order of spins or orbitals brings, so the crystal may be unstable against one.", "The values with spin–orbit coupling rest on a further run, with no atom moved. All the others leave it out.", "The hull is built from a list of measured and predicted phases of these elements, in the same method. Most of those were relaxed by a learned potential and then loosely by DFT, which in a few left the potential's cell as it was.", "The states at the Fermi level are averaged over about 0.1 eV.", "A label such as Ca1 counts that element's sites, in the structure's order.", "The formation energy is relative to fcc Ca, α-Ga and grey Sn.", "Our list of phases has no other structure of this formula, so none was compared.", "r²SCAN puts grey tin, the reference for Sn, about 0.1 eV per atom too far below white tin, the metal (against the real difference in Mehl et al., arXiv:2010.07168). So a metal's formation energy can be about 0.1 eV too high for each Sn atom, as our fit to measured intermetallics also finds, with a wide scatter. That changes its energy above the hull only where elemental Sn is a competing phase."], "structure": {"cell": {"a": 11.647, "b": 4.662, "c": 11.015, "beta": 115.47}, "sites": [["Ca", "4i", 0.005, 0, 0.1727], ["Ca", "4i", 0.1768, 0, 0.6083], ["Ga", "4i", 0.3097, 0, 0.161], ["Sn", "4i", 0.3429, 0, 0.9248], ["Sn", "4i", 0.459, 0, 0.61]], "relaxed_in": "r²SCAN", "before_relaxation": {"source": "a calculated one from the Alexandria database", "space_group": "C2/m", "cell": {"a": 11.653, "b": 4.7, "c": 11.039, "beta": 114.98}, "sites": [["Ca", "4i", 0.0076, 0, 0.1748], ["Ca", "4i", 0.1776, 0, 0.61], ["Ga", "4i", 0.3072, 0, 0.1665], ["Sn", "4i", 0.3459, 0, 0.9307], ["Sn", "4i", 0.457, 0, 0.6087]]}}, "values": {"formation_energy_eV_per_atom": -0.592, "energy_above_hull_meV_per_atom": 65, "cohesive_energy_eV_per_atom": 3.3, "band_gap_eV": 0.0, "states_at_fermi_level_per_eV_per_atom": 0.36, "unenhanced_sommerfeld_coefficient_mJ_per_K2_per_mol_of_atoms": 0.84, "density_g_per_cm3": 4.76, "volume_Å3_per_atom": 26.99, "magnetic_order": "none", "formation_energy_with_spin_orbit_eV_per_atom": -0.594, "band_gap_with_spin_orbit_eV": 0.0, "states_at_fermi_level_with_spin_orbit_per_eV_per_atom": 0.35, "dimensions_of_bonding": 3, "is_polar": false, "nearest_neighbours_Å": {"Ga–Sn": 2.79, "Ca–Sn": 3.18, "Ca–Ga": 3.22}, "neighbours": {"Ca1": "3 Ga (2 at 3.22 and 1 at 3.61 Å), 7 Sn at 3.24 to 3.72 Å and 2 Ca at 3.76 and 3.83 Å", "Ca2": "6 Sn at 3.18 to 3.45 Å, 2 Ga at 3.40 Å and 2 Ca at 3.77 and 3.83 Å", "Ga": "4 Sn (2 at 2.79 and 2 at 2.84 Å) and 5 Ca (2 at 3.22, 2 at 3.40 and 1 at 3.61 Å)", "Sn1": "3 Ga (1 at 2.79 and 2 at 2.84 Å), 6 Ca at 3.18 to 3.72 Å and 1 Sn at 3.30 Å", "Sn2": "1 Ga at 2.79 Å, 1 Sn at 2.96 Å and 7 Ca at 3.23 to 3.45 Å"}, "shortest_distances_of_other_pairs_Å": {"Ga–Ga": 3.96}, "lowest_mixture_of_other_formulas": [{"formula": "CaGaSn", "space_group": "P6_3/mmc", "share_of_atoms": 0.6, "formation_energy_eV_per_atom": -0.595, "structure_is_from": "the Materials Project"}, {"formula": "CaSn", "space_group": "Cmcm", "share_of_atoms": 0.4, "formation_energy_eV_per_atom": -0.75, "structure_is_from": "the Materials Project"}], "energy_above_that_mixture_meV_per_atom": 65}, "notes_on_the_results": {"notes": ["No moments survive from a start with parallel spins."]}, "run_times": {"relaxation_and_ground_state": ["The learned potential PET-MAD, first guess at the structure, which DFT may not use (10 atoms): 10 s on 4 vCPUs (AMD EPYC).", "r²SCAN single point, 2 runs (10 atoms): 14 s (128 k-points, light settings) and 15 s (40 k-points, spin-polarised) on 4 vCPUs (AMD EPYC).", "r²SCAN single point, 2 runs (10 atoms): 9 s (128 k-points, spin-polarised, light settings) and 12 s (384 k-points) on 16 vCPUs (AMD EPYC).", "r²SCAN relaxation (10 atoms, 144 k-points, 7 steps): 17 s on 16 vCPUs (AMD EPYC).", "r²SCAN single point with band energies (10 atoms, 200 k-points, bands at 254 k-points): 21 s on 16 vCPUs (AMD EPYC).", "r²SCAN single point with density of states (10 atoms, 100 k-points, 800-point k-mesh for the density of states): 12 s on 16 vCPUs (AMD EPYC).", "r²SCAN+SOC single point with density of states (10 atoms, 100 k-points, 800-point k-mesh for the density of states): 62 s on 16 vCPUs (AMD EPYC).", "Together these used 38 vCPU-minutes."]}}